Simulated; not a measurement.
{"formula": "Pb2PtO4", "space_group": "Pbam", "property": "effective masses", "method": {"name": "r²SCAN without spin–orbit coupling or phonons, as the bare bands' conductivity masses, averaged over each edge's carriers at 300 K", "program": "The DFT code and BoltzTraP2 26.3.1"}, "notes": ["A carrier's mass is the harmonic mean over directions.", "The distance to the next band is the least at one k-point, among the states within 0.1 eV of the edge.", "Coordinates of k are in the reciprocal axes of the conventional cell."], "caution": "Some of these results are doubtful; see the notes after them.", "values": {"electron_mass_mₑ": 0.35, "electron_masses_by_direction_mₑ": {"along c": 0.22, "along a": 0.49, "along b": 0.51}, "electron_density_of_states_mass_mₑ": 0.37, "effective_density_of_conduction_states_at_300_K_per_cm3": 5.7e+18, "conduction_bottom_at": "Γ", "distance_to_the_next_conduction_band_eV": 0.36, "hole_mass_mₑ": 1.8, "hole_masses_by_direction_mₑ": {"along c": 1.5, "along b": 1.6, "along a": 2.6}, "hole_density_of_states_mass_mₑ": 3.7, "effective_density_of_valence_states_at_300_K_per_cm3": 1.8e+20, "valence_top_at": "zone-boundary point k = (0.5, 0.5, 0)", "distance_to_the_next_valence_band_eV": 0.0}, "structure": {"cell": {"a": 8.065, "b": 9.086, "c": 6.311}, "sites": [["Pb", "4g", 0.114, 0.3277, 0], ["Pb", "4h", 0.1419, 0.6542, 0.5], ["Pt", "4e", 0, 0, 0.2508], ["O", "4g", 0.1058, 0.8948, 0], ["O", "4h", 0.124, 0.91, 0.5], ["O", "8i", 0.1675, 0.1649, 0.2498]], "relaxed_in": "r²SCAN", "starting_structure": "a measured one from the Crystallography Open Database"}, "ground_state": {"method": "r²SCAN", "program": "dft", "energy_above_hull_meV_per_atom": 5, "magnetic_order": "none"}, "notes_on_the_results": {"notes": ["Two bands meet at the valence top, to within 5 meV.", "The gap of these bands, 0.71 eV, is well under HSE06's with spin–orbit coupling, 1.39, so a light band's mass is probably too light.", "The remaining notes are on the crystal's structure and ground state.", "The ground state's band edges weren't searched for again with spin–orbit coupling, so its gap with that may be too wide.", "In our tests on compounds of Rh, Ir, Pd, Pt or Au with oxygen or a halogen, so narrow a gap in r²SCAN was typically 45 to 65% narrower than HSE06's, which may itself be too wide."], "on_the_method": {"known_error": "These bands' gap is far from HSE06's, which our tests don't cover, and a light band's mass can then be off by a factor of two or more."}}, "run_times": {"this_property": ["r²SCAN single point with band energies, 6 runs (28 atoms, 54 k-points): from 17 s (bands at 30 k-points) to 57 s (bands at 320 k-points) on 16 vCPUs (AMD EPYC), summing to 4.0 min.", "r²SCAN single point with band energies (28 atoms, 54 k-points, bands at 1 k-point): 27 s on 4 vCPUs (AMD EPYC).", "BoltzTraP2, band interpolation and Boltzmann transport (28 atoms, 6 bands, 609 irreducible k-points): 12 s on 4 vCPUs (AMD EPYC).", "Together these used 67 vCPU-minutes."]}}